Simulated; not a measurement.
{"formula": "Cu2CdGeSeS3", "space_group": "Cm", "property": "vacancy", "of": {"defect": "Se vacancy", "charge": 0}, "method": {"name": "r²SCAN supercell, relaxed in a fixed cell", "program": "dft", "known_error": "In 25 pure metals the vacancy's energy was 0.3 eV from the measured one on average and up to 1.1 eV off, and five vacancies other than O's in compounds with a gap were 0.2 to 1.1 eV too low; no alloy or metallic compound was checked, and of magnetic compounds only two oxides, whose O vacancies were 0.3 and 0.9 eV too high."}, "notes": ["It is in a supercell of 64 atoms that repeats every 11.1 Å.", "In the compound the chemical potential of Se is at most its element's, and wherever it is lower, the vacancy costs less by as much.", "Only the neutral defect was calculated, though in a crystal with a gap a charged one may cost less.", "The remaining notes are on the crystal's structure and ground state.", "r²SCAN puts Cu's and Ag's filled d levels too high, so such a compound's gap is typically 0.6 to 1.1 eV too narrow, and can close."], "values": {"formation_energy_with_its_atom_put_in_its_element_eV": 1.95, "the_same_with_no_atom_moved_eV": 2.94, "element_as": "trigonal Se (space group P3_121)", "change_of_net_moment_muB": 0.0}, "structure": {"cell": {"a": 7.872, "b": 7.862, "c": 6.581, "beta": 126.17}, "sites": [["Cu", "4b", 0, 0.2353, 0], ["Cd", "2a", 0.4909, 0, 0.4775], ["Ge", "2a", 0.9838, 0, 0.4829], ["Se", "2a", 0.3571, 0, 0.762], ["S", "2a", 0.8914, 0, 0.7488], ["S", "4b", 0.3561, 0.2743, 0.2184]], "relaxed_in": "r²SCAN", "starting_structure": "a calculated one from the Open Quantum Materials Database"}, "ground_state": {"method": "r²SCAN", "program": "dft", "energy_above_hull_meV_per_atom": 14, "magnetic_order": "none"}, "notes_on_the_results": {"notes": ["Relaxing moves the nearest atoms: 1 Ge by 0.38 Å inwards; 2 Cu by 0.43 Å outwards; 1 Cd by 0.55 Å inwards. The only distance that shortens by 0.4 Å or more, to under 3.6 Å, is Cd–Ge, from 4.01 to 2.99 Å.", "The crystal's gap in r²SCAN is 0.61 eV, and the vacancy leaves no level deep in it, and no free electrons or holes. Its filled levels lie in the valence band or near it, so any electrons that it frees lie that low, which doesn't rule out a deep donor.", "A learned potential (PET-OMat) gave DFT its first guess, and found no other low minimum by pushing the atoms around this vacancy. From the undistorted crystal, DFT reached the same energy."]}, "run_times": {"this_property": ["The learned potential PET-OMat, relaxations of a supercell with a vacancy (63 atoms, 1 defect position): 42 s on 16 vCPUs (AMD EPYC).", "r²SCAN relaxation in a fixed cell, 3 runs (2×2×2 k-mesh): from 47 s (63 atoms, 6 steps) to 56 s (63 atoms, 8 steps) on 16 vCPUs, summing to 2.6 min.", "r²SCAN single point, 6 runs (63 atoms): from 19 s (2×2×2 k-mesh) to 52 s (32 k-points) on 16 vCPUs (AMD EPYC), summing to 4.0 min.", "r²SCAN single point (8 atoms, 4×4×4 k-mesh): 10 s on 4 vCPUs (Intel Xeon 6975P-C).", "Together these used 2.0 vCPU-hours.", "Its runs, timed or not, include those on the perfect crystal, but not any shared ones behind its element's energy."]}}